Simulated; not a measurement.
{"formula": "Y3AuGa12", "space_group": "P4/mmm", "property": "orbital make-up of the electronic states", "method": {"name": "r²SCAN, with Löwdin's projections of the states", "program": "our DFT code", "known_error": "In our tests on 61 crystals, our DFT code and VASP agreed within 0.05 eV on a centre and 1 point on a share nine times in ten, but another choice of orbitals often changes a share by 10 to 60% of itself, and typically moves a centre by 0.1 eV, or by 0.3 for an early metal's d and 0.7 for a metal's p."}, "notes": ["Our DFT code projects the states on free atoms' orbitals, made orthogonal by Löwdin's method, and our own script averages over energy, so counts and shares are approximate.", "A shell's centre is the mean energy of the middle 80% of its filled states, over all its element's atoms, and its marks are the means around their 10% and 90% points. Its count includes its share of the bonds, so a formally empty shell has one too.", "Energies are from the Fermi level, and states are counted down to −12 eV, or −17 for Y 4d, Ga 4s and Ga 4p. A shell may have gaps between its marks, so its centre is a mean and needn't be a level. Weight in a distant band can pull a mark far out, and the centre too.", "Densities of states are of both spins, and are converged to about 5%, except beside narrow peaks and in dips. Those at the Fermi level are averaged over about 0.1 eV, so beside a steep edge they take in its tail.", "The rest of the states lies in shells that aren't named, such as most elements' outer s, or in no orbital, as between the atoms. Most metals' empty p shells aren't projected on, so their neighbours' counts and shares take in part of that weight.", "The d shell of Y is wide enough to take in part of the neighbours' states, so its weight in the filled states and at the Fermi level can be too high.", "These states are calculated without spin–orbit coupling, which would split Au 5d."], "values": {"filled_shells": {"Y 4d": {"electrons_per_atom": 2.4, "centre_eV": -2.64, "lower_mark_eV": -6.7, "upper_mark_eV": -0.5}, "Au 5d": {"electrons_per_atom": 9.5, "centre_eV": -5.3, "lower_mark_eV": -6.7, "upper_mark_eV": -3.3}, "Ga 4s": {"electrons_per_atom": 1.1, "centre_eV": -6.0, "lower_mark_eV": -9.6, "upper_mark_eV": -1.8}, "Ga 4p": {"electrons_per_atom": 1.9, "centre_eV": -3.61, "lower_mark_eV": -8.4, "upper_mark_eV": -0.7}}, "states_at_the_fermi_level_per_eV_per_atom": 0.33, "mean_states_per_eV_per_atom_in_ranges_from_the_fermi_level": {"−1.5 to 0 eV": 0.4, "−0.3 to 0 eV": 0.36, "0 to 0.3 eV": 0.32, "0 to 1.5 eV": 0.39}, "shares_at_the_fermi_level_percent": {"Ga 4p": 52, "Y 4d": 24, "Ga 4s": 18, "Au 5d": 2, "the rest": 4}, "states_at_the_fermi_level_per_eV_per_atom_of_its_element": {"Y 4d": 0.43, "Au 5d": 0.1, "Ga 4s": 0.078, "Ga 4p": 0.23}}, "structure": {"cell": {"a": 4.181, "c": 17.258}, "sites": [["Y", "1a", 0, 0, 0], ["Y", "2g", 0, 0, 0.2579], ["Au", "1b", 0, 0, 0.5], ["Ga", "1c", 0.5, 0.5, 0], ["Ga", "1d", 0.5, 0.5, 0.5], ["Ga", "2h", 0.5, 0.5, 0.234], ["Ga", "4i", 0, 0.5, 0.1273], ["Ga", "4i", 0, 0.5, 0.3889]], "relaxed_in": "r²SCAN", "starting_structure": "a calculated one from the Alexandria database"}, "ground_state": {"method": "r²SCAN", "program": "our DFT code", "energy_above_hull_meV_per_atom": 116, "magnetic_order": "none"}, "notes_on_the_results": {"notes": ["Within 1.5 eV of the Fermi level the density of states, per eV and atom and averaged over about 0.1 eV, is highest (0.62) at +1.45 eV. Within 1.5 eV of the Fermi level it is lowest (0.24) at +0.50 eV."]}, "run_times": {"this_property": ["Our DFT code, r²SCAN single point with density of states (16 atoms, 243 k-points, 1,024-point k-mesh for the density of states): 44 s on 16 vCPUs (Intel Xeon)."]}}